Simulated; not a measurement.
{"formula": "LiSO3Br", "space_group": "C2/m", "property": "relaxed structure and formation energy", "method": {"name": "r²SCAN+rVV10", "program": "dft", "known_error": "On layered crystals in our tests, it missed measured formation enthalpies by 0.08 eV per atom and volumes by 1.9% on average. Its competing phases and elements may have used any of our builds. Put on one zero, their energies agreed within 0.13 meV per atom in nine of ten, but about one magnetic run in fifty ended in another state."}, "notes": ["The hull is built from a list of measured and predicted phases of these elements, in the same method. Most of those were relaxed by a learned potential and then loosely by DFT, which in a few left the potential's cell as it was.", "A label such as O1 counts that element's sites, in the structure's order.", "The formation energy is relative to bcc Li, orthorhombic S₈, solid Br₂ and O₂ molecules.", "Our list of phases has no other structure of this formula, so none was compared.", "The gap in r²SCAN+rVV10 is typically 20 to 30% too narrow, by our tests."], "structure": {"cell": {"a": 8.743, "b": 7.657, "c": 6.104, "beta": 93.07}, "sites": [["Li", "4g", 0, 0.1913, 0], ["S", "4i", 0.2931, 0, 0.2057], ["Br", "4i", 0.2751, 0, 0.5668], ["O", "4i", 0.1329, 0, 0.1203], ["O", "8j", 0.1279, 0.3405, 0.8425]], "relaxed_in": "r²SCAN+rVV10", "before_relaxation": {"source": "a calculated one from the Open Quantum Materials Database", "space_group": "C2/m", "cell": {"a": 8.462, "b": 7.833, "c": 5.581, "beta": 93.63}, "sites": [["Li", "4g", 0, 0.1919, 0], ["S", "4i", 0.3013, 0, 0.2332], ["Br", "4i", 0.2483, 0, 0.6138], ["O", "4i", 0.1416, 0, 0.1089], ["O", "8j", 0.1126, 0.3437, 0.8047]]}}, "values": {"formation_energy_eV_per_atom": -1.491, "energy_above_hull_meV_per_atom": 23, "cohesive_energy_eV_per_atom": 3.95, "band_gap_eV": 3.92, "gap_is_direct": false, "least_direct_gap_eV": 4.0, "density_g_per_cm3": 2.72, "volume_Å3_per_atom": 17.0, "magnetic_order": "none", "dimensions_of_bonding": 2, "is_polar": false, "nearest_neighbours_Å": {"S–O": 1.44, "Li–O": 1.9, "S–Br": 2.22}, "neighbours": {"Li": "4 O (2 at 1.90 and 2 at 1.99 Å) [LiO₄, with angles of 85, 106 and 127°]", "S": "3 O (2 at 1.44 and 1 at 1.47 Å) and 1 Br at 2.22 Å", "Br": "1 S at 2.22 Å", "O1": "1 S at 1.47 Å and 2 Li at 1.99 Å", "O2": "1 S at 1.44 Å and 1 Li at 1.90 Å"}, "shortest_distances_of_other_pairs_Å": {"Li–Li": 2.93}, "lowest_mixture_of_other_formulas": [{"formula": "Li2S2O7", "space_group": "Pnma", "share_of_atoms": 0.611, "formation_energy_eV_per_atom": -1.808, "structure_is_from": "the Materials Project"}, {"formula": "Li2SO4", "space_group": "P2_1/c", "share_of_atoms": 0.194, "formation_energy_eV_per_atom": -2.073, "structure_is_from": "the Materials Project"}, {"formula": "SBr4", "space_group": "Ama2", "share_of_atoms": 0.139, "formation_energy_eV_per_atom": -0.045, "structure_is_by_analogy": true}, {"formula": "Br2", "share_of_atoms": 0.056}], "energy_above_that_mixture_meV_per_atom": 23}, "notes_on_the_results": {"notes": ["DFT reaches this structure both by itself and after a learned potential has taken the relaxation's first steps. No distortion of lower symmetry was looked for, except any that an order of spins or orbitals brings, so the crystal may be unstable against one.", "Through its 4 O, Li shares an edge with 1 Li, and corners with 4 S. Through its 1 Br and 3 O, S shares corners with 4 Li.", "The strongest bonds, judged by their lengths, form layers, and the shortest contact between those is Br–O at 3.39 Å.", "No moments survive from a start with parallel spins.", "The band gap is indirect, from the zone-boundary point k = (0, 0, 0.5) to Γ. The least direct gap lies at Γ. Here k is in the reciprocal axes of the conventional cell."]}, "run_times": {"relaxation_and_ground_state": ["The learned potential PET-MAD, first guess at the structure, which DFT may not use (12 atoms): 10 s on 4 vCPUs (AMD EPYC).", "r²SCAN+rVV10 single point, 2 runs (12 atoms, spin-polarised): 10 s (48 k-points) and 12 s (45 k-points) on 4 vCPUs (Intel Xeon).", "r²SCAN+rVV10 relaxation, 3 runs (12 atoms): from 6 s (45 k-points, 12 steps) to 12 s (196 k-points, 2 steps) on 16 vCPUs, summing to 27 s.", "r²SCAN+rVV10 relaxation, 2 runs (12 atoms, 32 k-points): 8 s (2 steps) and 28 s (9 steps) on 4 vCPUs (Intel Xeon).", "r²SCAN+rVV10 single point with band energies (12 atoms, 45 k-points, bands at 89 k-points): 11 s on 16 vCPUs (Intel Xeon).", "r²SCAN+rVV10 single point with band energies (12 atoms, 45 k-points, bands at 10 k-points): 12 s on 4 vCPUs (Intel Xeon).", "Together these used 15 vCPU-minutes."]}}